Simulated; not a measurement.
{"formula": "Ce2MgN2Se2", "space_group": "C2/m", "property": "electric field gradients and quadrupole couplings", "method": {"name": "r²SCAN", "program": "dft", "known_error": "In our tests on 74 crystals, 83 quadrupole couplings of various elements lay typically 10% from the measured ones, and within 25% four times in five, though small ones can be far off."}, "notes": ["The gradients are for atoms at rest. Vzz is the tensor's principal value of largest size. A coupling is the size of eQVzz/h, for the isotope's tabulated quadrupole moment Q (Stone, IAEA, INDC(NDS)-0833, 2021).", "Spin–orbit coupling is left out, which can move the gradients at and beside Ce. In our tests it moved some heavy elements' by next to nothing, and Bi's in Bi₂Se₃ by over half."], "structure": {"cell": {"a": 11.502, "b": 3.851, "c": 7.044, "beta": 121.72}, "sites": [["Ce", "4i", 0.1954, 0, 0.7573], ["Mg", "2a", 0, 0, 0], ["N", "4i", 0.2028, 0, 0.0837], ["Se", "4i", 0.4356, 0, 0.6721]], "relaxed_in": "r²SCAN", "starting_structure": "a calculated one from the Alexandria database"}, "values": {"sites": {"Ce": {"Vzz_1e21_V_per_m2": 21.4, "asymmetry": 0.67}, "Mg": {"Vzz_1e21_V_per_m2": -3.74, "asymmetry": 0.01, "isotope": "25Mg", "quadrupole_coupling_size_MHz": 18.0, "highest_NQR_line_MHz": 5.4}, "N": {"Vzz_1e21_V_per_m2": 0.94, "asymmetry": 0.41, "Vzz_axis": "towards a neighbouring Mg", "isotope": "14N", "quadrupole_coupling_size_MHz": 0.463, "highest_NQR_line_MHz": 0.395}, "Se": {"Vzz_1e21_V_per_m2": -0.65, "asymmetry": 0.25}}}, "ground_state": {"method": "r²SCAN", "program": "dft", "energy_above_hull_meV_per_atom": 20, "magnetic_order": "none"}, "notes_on_the_results": {"notes": ["By Löwdin's projections, N's p orbital along the axis of Vzz holds 1.41 electrons, and the two across it 1.35 each on average. These counts move charge from anions to cations, so they compare only between sites with like neighbours, and to about 0.03 electron. In our tests an imbalance of under 0.2 electron followed the gradient poorly.", "The remaining notes are on the crystal's structure and ground state.", "At its size, the gap in r²SCAN is typically 20 to 40% too narrow, by our tests, and can be under half the real one."]}, "run_times": {"this_property": ["r²SCAN single point with electric field gradients (7 atoms, 288 k-points): 49 s on 4 vCPUs (Intel Xeon).", "r²SCAN single point (7 atoms, 288 k-points): 48 s on 4 vCPUs (Intel Xeon).", "Together these used 6.5 vCPU-minutes."]}}